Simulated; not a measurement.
{"formula": "BaAg2GeS4", "space_group": "I222", "property": "elastic stiffness", "method": {"name": "r²SCAN, from the stresses under strains of about 1% with the atoms relaxed, at 0 K", "program": "dft", "known_error": "In our tests of r²SCAN on semiconductors and insulators without moments, the bulk modulus was typically 6% from the measured one (167 crystals), and the shear modulus 4%, mostly too high (57)."}, "notes": ["The constants are the independent ones, in Voigt's notation, with x along a and y in the plane of a and b.", "The first three moduli are a polycrystal's, as Hill's means of Reuss's and Voigt's bounds, and they give the sound speeds and the Debye temperature. The hydrostatic bulk modulus is a single crystal's, in the limit of zero pressure. The minimum conductivity is Cahill's estimate of what vibrations alone would carry in the same solid fully disordered, at high temperature, and isn't the crystal's.", "An elastically stable crystal can still have unstable vibrations.", "The remaining notes are on the crystal's structure and ground state.", "r²SCAN puts Cu's and Ag's filled d levels too high, so such a compound's gap is typically 0.6 to 1.1 eV too narrow, and can close."], "structure": {"cell": {"a": 6.743, "b": 7.038, "c": 8.059}, "sites": [["Ag", "4i", 0, 0, 0.3063], ["Ba", "2b", 0.5, 0, 0], ["Ge", "2d", 0, 0.5, 0], ["S", "8k", 0.1896, 0.315, 0.1577]], "relaxed_in": "r²SCAN", "starting_structure": "a calculated one from the Open Quantum Materials Database"}, "values": {"bulk_modulus_GPa": 42.4, "shear_modulus_GPa": 18.1, "young_modulus_GPa": 47.6, "poisson_ratio": 0.31, "elastically_stable": true, "elastic_constants_GPa": {"C11": 104, "C12": 42.6, "C13": 34.0, "C22": 50.1, "C23": 25.6, "C33": 54.7, "C44": 16.8, "C55": 18.6, "C66": 23.5}, "density_g_per_cm3": 4.81, "hydrostatic_bulk_modulus_GPa": 38.9, "bulk_modulus_bounds_GPa": [38.9, 45.9], "shear_modulus_bounds_GPa": [17.3, 18.9], "universal_anisotropy_index": 0.64, "bulk_over_shear_modulus": 2.34, "young_moduli_along_x_y_z_GPa": [64.3, 29.5, 39.4], "linear_compressibilities_along_x_y_z_per_TPa": [0.09, 13.9, 11.7], "longitudinal_sound_speed_km_per_s": 3.72, "transverse_sound_speed_km_per_s": 1.94, "mean_sound_speed_km_per_s": 2.17, "debye_temperature_K": 224, "minimum_lattice_thermal_conductivity_W_per_m_K": 0.51}, "measured": ["Measured on Ag2BaGeS4 (tetragonal, I-42m): density 4.93 g/cm³ (calculated from X-ray cell).", "Measured on Ag2BaGeS4 (tetragonal, I-42m): density 4.898 g/cm³ (calculated from X-ray cell)."], "ground_state": {"method": "r²SCAN", "program": "dft", "energy_above_hull_meV_per_atom": 0, "magnetic_order": "none"}, "run_times": {"this_property": ["r²SCAN relaxation in a fixed cell for the elastic constants, 6 runs (8 atoms, 108 k-points): from 11 s (4 steps) to 16 s (5 steps) on 16 vCPUs (AMD EPYC), summing to 80 s.", "r²SCAN relaxation in a fixed cell for the elastic constants (8 atoms, 108 k-points, 1 step): 14 s on 4 vCPUs (AMD EPYC).", "Together these used 22 vCPU-minutes."]}}